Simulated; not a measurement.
{"formula": "Sc2Te3", "space_group": "Fddd", "property": "quasiparticle band gap", "method": {"name": "G₀W₀ from HSE06, without phonons or spin–orbit coupling", "program": "dft", "known_error": "In our tests on six crystals whose gaps in r²SCAN are too narrow to start from, G₀W₀ from HSE06 without spin–orbit coupling was 0.1 to 0.5 eV wider than the measured gap."}, "notes": ["Spin–orbit coupling on Te can narrow the gap by tenths of an eV or more where its p or d states form a band edge, above all a degenerate one.", "The DFT code gives the quasiparticle levels, and our own scripts extrapolate them in plane waves and k-points and interpolate them onto a denser mesh of k-points.", "Coordinates of k are in the reciprocal axes of the conventional cell."], "caution": "Some of these results are doubtful; see the notes after them.", "structure": {"origin_choice": 2, "cell": {"a": 8.255, "b": 11.661, "c": 24.681}, "sites": [["Sc", "16g", 0.125, 0.125, 0.0428], ["Sc", "16g", 0.125, 0.125, 0.3746], ["Te", "16e", 0.378, 0.125, 0.125], ["Te", "32h", 0.1247, 0.3749, 0.5419]], "relaxed_in": "r²SCAN+rVV10", "starting_structure": "a measured one from the Crystallography Open Database"}, "values": {"band_gap_eV": 1.06, "gap_type": "direct, or nearly so", "valence_top_at": "Γ", "conduction_bottom_at": "Γ", "least_direct_gap_eV": 1.06, "numerical_error_eV": 0.06, "quasiparticle_weight_at_valence_top": 0.79, "quasiparticle_weight_at_conduction_bottom": 0.76, "gap_between_the_same_states_in_HSE06_eV": 0.6, "gap_between_the_same_states_with_bare_exchange_eV": 6.3, "band_gap_with_spin_orbit_eV": null}, "ground_state": {"method": "r²SCAN+rVV10", "program": "dft", "energy_above_hull_meV_per_atom": 0, "band_gap_eV": 0.24, "band_gap_with_spin_orbit_eV": 0.0, "magnetic_order": "none"}, "notes_on_the_results": {"notes": ["Other k-points, in another valley or along a flat band, lie so near an edge in energy that whether the gap is direct is too close to tell. Taken at face value, the conduction band is about as high at the zone-boundary point k = (0, 1, 0) as at Γ.", "On 24 k-points, with the screening and the empty bands cut off at 100 eV, G₀W₀'s gap is an unconverged 0.97 eV. Extrapolating the mesh, from 9 and 24 points, changes that by +0.01 eV. Extrapolating the basis, by runs with harder PAW files and cutoffs of up to 260 eV on a coarser mesh, and by a remainder that is fitted to higher cutoffs in small cells, changes it by +0.08 eV. The numerical error is about ±0.06 eV, mostly from the basis.", "The gap with spin–orbit coupling isn't given as a value. The coupling leaves r²SCAN with little or no gap. Adding its shifts all the same would leave 0.77 eV, which may be far out."]}, "run_times": {"this_property": ["G₀W₀@HSE06 quasiparticle energies with their ground state, 4 runs (20 atoms): from 40 s (3 k-points, 1,489 bands, 100 eV screening cutoff) to 2.7 min (2 k-points, 2,999 bands, 165 eV screening cutoff) on 16 vCPUs (AMD EPYC), summing to 6.2 min.", "G₀W₀@HSE06 quasiparticle energies with their ground state (20 atoms, 2 k-points, 1,489 bands, 100 eV screening cutoff): 99 s on 4 vCPUs (AMD EPYC).", "G₀W₀@HSE06 quasiparticle energies with their ground state, 2 runs (20 atoms): 2.1 min (24 k-points, 1,489 bands, 100 eV screening cutoff) and 4.1 min (2 k-points, 5,794 bands, 260 eV screening cutoff) on 60 vCPUs (Intel Xeon).", "r²SCAN+rVV10 single point with band energies, 2 runs (20 atoms, 48 k-points): 9 s (bands at 3 k-points) and 10 s (bands at 4 k-points) on 16 vCPUs (AMD EPYC).", "r²SCAN single point (20 atoms, 25 k-points): 12 s on 4 vCPUs (AMD EPYC).", "r²SCAN single point (20 atoms, 96 k-points): 12 s on 16 vCPUs (AMD EPYC).", "r²SCAN single point with band energies, 2 runs (20 atoms, 48 k-points): 14 s (bands at 18 k-points) and 26 s (bands at 63 k-points) on 16 vCPUs (AMD EPYC).", "r²SCAN+SOC single point with band energies (20 atoms, 32 k-points, with a search for the band edges over many further k-points): 46 s on 16 vCPUs (AMD EPYC).", "Together these used 8.5 vCPU-hours."]}}